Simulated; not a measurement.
{"formula": "C8H18N2O4", "space_group": "C2/m", "property": "band gap under pressure", "method": {"name": "r²SCAN+rVV10, from cells of slightly less and more volume with the shape and atoms relaxed, at 0 K", "program": "dft", "known_error": "In our tests of r²SCAN on nine mostly stiff crystals without moments, the gap's dE/d ln V was on average 1.0 eV from the measured one and its dE/dP 7 meV per GPa, though a soft crystal's error per GPa can be many times that."}, "notes": ["Its molecules, chains or layers are only weakly bound to one another, so the modulus, and any slope per GPa, is rough.", "The remaining notes are on the crystal's structure and ground state.", "In a crystal of molecules, the gap in r²SCAN+rVV10 was typically 35 to 45% narrower than by G₀W₀ in our tests."], "caution": "Some of these results are doubtful; see the notes after them.", "values": {"gap_slope_with_pressure_meV_per_GPa": -117, "gap_slope_with_log_volume_eV": 1.76, "least_direct_gap_slope_with_log_volume_eV": 2.61, "hydrostatic_bulk_modulus_GPa": 15.0}, "structure": {"cell": {"a": 13.381, "b": 6.762, "c": 5.705, "beta": 102.02}, "sites": [["C", "4i", 0.1715, 0, 0.0521], ["C", "4i", 0.2524, 0, 0.9018], ["C", "8j", 0.0464, 0.3187, 0.4435], ["H", "4i", 0.0947, 0, 0.9407], ["H", "4i", 0.327, 0, 0.5646], ["H", "4i", 0.367, 0, 0.2949], ["H", "8j", 0.0242, 0.3181, 0.2479], ["H", "8j", 0.095, 0.1914, 0.5044], ["H", "8j", 0.1812, 0.1301, 0.1677], ["O", "4i", 0.2244, 0, 0.6763], ["O", "4i", 0.3451, 0, 0.0092], ["N", "4i", 0.3923, 0, 0.4853]], "relaxed_in": "r²SCAN+rVV10", "starting_structure": "a measured one from the Crystallography Open Database"}, "ground_state": {"method": "r²SCAN+rVV10", "program": "dft", "energy_above_hull_meV_per_atom": 95, "band_gap_eV": 5.38, "magnetic_order": "none"}, "notes_on_the_results": {"notes": ["With 2% less and more volume (steps of 0.02 in ln V), and the shape and atoms relaxed, the pressure changes by +0.33 and −0.28 GPa, which is a bulk modulus of 15.0 GPa. Each 1% of volume changes a by 0.04%, b by 0.78% and c by 0.19%, and the angles too.", "The r²SCAN+rVV10 gap changes by −37 meV when squeezed and by +34 meV when stretched, so dE/d ln V is 1.76 eV and dE/dP is −117.2 meV per GPa.", "The least direct gap changes by −54 meV when squeezed and by +51 meV when stretched, so its dE/d ln V is 2.61 eV and its dE/dP is −173.5 meV per GPa.", "Its elastic constants didn't settle whether the structure is mechanically stable, and these results are for it with its symmetry kept.", "The remaining notes are on the crystal's structure and ground state.", "Its volume ends 6% smaller than in the measured structure from which it began. The calculation leaves out thermal and zero-point expansion."]}, "run_times": {"this_property": ["r²SCAN+rVV10 relaxation in a fixed cell, 7 runs (32 atoms, 189 k-points): from 5 s (1 step) to 60 s (9 steps) on 16 vCPUs, summing to 2.6 min.", "r²SCAN+rVV10 single point with band energies, 3 runs (32 atoms, 48 k-points, bands at 56 k-points): 4 s each on 16 vCPUs (AMD EPYC), summing to 12 s.", "Together these used 45 vCPU-minutes."]}}